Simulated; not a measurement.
{"material": "ZnO with S on 8.33% of the anion sites, stress-free", "series": ["ZnO with n S on anion sites, in a cell of 48 formula units, stress-free: the number n changes"], "method": "Plane-wave PAW DFT in our DFT code, with static nuclei, in a neutral periodic cell of 48 formula units, Zn48O44S4. Structures were searched with the learned potential PET-MAD, which also proposed the steps, and relaxed on r²SCAN+rVV10's forces at the k-point (¼, ¼, ¼). Values in r²SCAN, PBEsol and LDA are each relaxed again in that functional, on its own lattice, and HSE06's are single points on the r²SCAN+rVV10 structures. Energies, gaps and charges are taken on four k-points that include Γ, after a search for lower electronic states, which also tries spin in the main method, and in the others if the gap is narrow. A gap is between the last filled and the first empty level there, a defect's included. The smooth cutoff is centred at 570 eV, or 510 eV in HSE06. The cell's size and c/a are free, and it keeps its hexagonal shape. Coordinations are Hoppe's effective ones, with their weighted bond lengths. The dopants' and vacancies' sites aren't searched again in the reversed state, so it can differ in energy. Uniform reversal is a climbing elastic band on which the columns of atoms along c are held in step. The atoms are otherwise free. A barrier is its top over the starting state. That top wasn't tested for a second unstable direction, so a lower way may lie beside it. The polarisation is half the charge that a reversal moves along c, by Berry phases. Those phases, and the images' and the reversed state's energies, are at (¼, ¼, ¼). The steepest slope is the field along c at which the band's own path would run downhill throughout. Nothing is relaxed in a field, so it only estimates the intrinsic coercive field. Real films switch by nuclei and moving walls, at lower fields. The free path holds no atoms, and its barrier depends on the cell's size. It was searched with PET-MAD, on which its way between the saddles rests. The other methods have only the saddle that is highest in the main one.", "known_errors": ["The checks against measurements give mean differences, for r²SCAN+rVV10 unless another method is named. Our marks were set beforehand. A value's is in brackets, and changes between compositions or stresses have to be within 50% of their size, with 80% going the right way.", "The polarisation, against the remanent one of AlScN, AlBN, AlYN, AlGdN, GaScN and ZnMgO films: 7% off on 15 values (mark 10%); the changes are 37% off; 6 of 6 go the right way. This met our marks.", "The steepest slope of a uniform reversal's energy against its polarisation, in stress-free cells, against alloy films' coercive fields: 4.0 times as large on 9 values (mark 50%). This missed our marks. In clamped AlScN it's 6 times. Films switch by nuclei and moving walls.", "That slope's relative changes, against those of coercive fields: the changes are 39% off; 12 of 14 go the right way. This met our marks.", "Barriers have no measured values. Other dopants weren't checked, nor the effects of vacancies.", "VASP's r²SCAN+rVV10 differs by 1% on 6 barriers (of 228 meV per formula unit on average).", "In undoped crystals, on 24 barriers (of 409 meV per formula unit on average), the differences from the RPA are 3% for r²SCAN+rVV10, 4% for r²SCAN, 8% for PBEsol, 4% for LDA and 2% for HSE06.", "The free path is searched twice, the second time harder, and the lower sound one is kept. ", "Our DFT code warns that the Berry phases' mesh is coarse, but 2×2×4 k-points changed 7 polarisations by 0.2% at most.", "Another quasi-random arrangement of the dopants changed 12 uniform barriers by 4% on average, and 19 meV per formula unit at most."], "starting_state": {"r²SCAN+rVV10": {"a_A": 3.268, "c_A": 5.278, "c_over_a": 1.615, "mean_u": 0.3788, "least_and_most_buckling_of_a_column_A": [0.33, 0.69], "volume_per_cation_site_A3": 24.41, "by_element": {"Zn": {"coordination": 3.8, "bond_A": 1.982, "bader_charge_e": 1.26}, "O": {"coordination": 4.0, "bond_A": 1.973, "bader_charge_e": -1.29}, "S": {"coordination": 4.0, "bond_A": 2.277, "bader_charge_e": -1.01}}}, "gap_eV": {"r²SCAN+rVV10": 1.3, "HSE06": 2.51}}, "uniform_reversal": {"by the layered hexagonal structure": {"motion": "Each buckled layer flattens, and buckles the other way.", "barrier_meV_per_formula_unit": {"r²SCAN+rVV10": 151.5, "r²SCAN": 159.9, "PBEsol": 156.0, "LDA": 162.5, "HSE06": 171.1}, "polarisation_uC_per_cm2": {"r²SCAN+rVV10": 83.2, "r²SCAN": 82.7, "PBEsol": 83.4, "LDA": 85.9}, "steepest_slope_as_a_field_there_and_back_MV_per_cm": {"r²SCAN+rVV10": [22.2, 22.2], "r²SCAN": [23.2, 23.3], "PBEsol": [22.7, 22.7], "LDA": [24.2, 24.3]}, "reversed_state's_energy_meV_per_formula_unit": {"r²SCAN+rVV10": 0.0, "r²SCAN": 0.0, "PBEsol": 0.0, "LDA": 0.0}, "r²SCAN+rVV10": {"anions'_mean_travel_against_the_cations_A": 1.279, "effective_charge_of_an_anion_over_that_travel_e": -1.98, "images": {"charge_switched_uC_per_cm2": [0.0, 6.2, 13.7, 23.8, 38.1, 58.2, 83.2, 108.3, 128.3, 142.8, 152.8, 160.3, 166.5], "energy_meV_per_formula_unit": [0.0, 9.1, 32.6, 65.9, 104.1, 137.8, 151.9, 137.9, 104.3, 65.9, 32.6, 9.1, 0.0], "largest_force_left_eV_per_A": 0.03}}, "top": {"r²SCAN+rVV10": {"a_A": 3.445, "c_A": 4.598, "c_over_a": 1.335, "mean_u": 0.5, "least_and_most_buckling_of_a_column_A": [0.0, 0.0], "volume_per_cation_site_A3": 23.62, "by_element": {"Zn": {"coordination": 4.0, "bond_A": 2.026, "bader_charge_e": 1.28}, "O": {"coordination": 4.0, "bond_A": 2.011, "bader_charge_e": -1.31}, "S": {"coordination": 5.0, "bond_A": 2.281, "bader_charge_e": -1.01}}}, "gap_eV": {"r²SCAN+rVV10": 1.43, "HSE06": 2.5}}}}, "lowest_free_path_found": {"search": "PET-MAD relaxed 10 paths, towards 1 reversed state. The one that was kept, by its r²SCAN+rVV10 top, began as the route by the layered hexagonal structure, taken by single columns. It has 20 high summits in PET-MAD, of which r²SCAN+rVV10 refined 1.", "barrier_meV_per_formula_unit": {"r²SCAN+rVV10": 66.7, "r²SCAN": 61.6, "PBEsol": 60.0, "LDA": 67.0, "HSE06": 55.8}, "r²SCAN+rVV10": {"barrier_eV_per_cell": 3.2, "barrier_over_the_lowest_uniform_one": 0.44, "columns_at_the_top": {"under a fifth of the way": 7, "on their way": 2, "over four fifths of the way": 15}}, "top": {"r²SCAN+rVV10": {"a_A": 3.296, "c_A": 5.295, "c_over_a": 1.607, "mean_u": 0.5442, "least_and_most_buckling_of_a_column_A": [-0.67, 0.68], "volume_per_cation_site_A3": 24.9, "by_element": {"Zn": {"coordination": 3.8, "bond_A": 1.978, "bader_charge_e": 1.26}, "O": {"coordination": 3.9, "bond_A": 1.97, "bader_charge_e": -1.29}, "S": {"coordination": 4.0, "bond_A": 2.274, "bader_charge_e": -1.01}}}, "gap_eV": {"r²SCAN+rVV10": 1.28, "HSE06": 2.49}}}, "changes": {"from": "ZnO, stress-free", "the barrier to uniform reversal by the layered hexagonal structure, in meV per formula unit": {"r²SCAN+rVV10": 43.9, "r²SCAN": 41.1, "PBEsol": 34.3, "LDA": 38.1, "HSE06": 39.9, "methods_agree_on_the_sign": "yes"}, "the barrier on the lowest free path found, in meV per formula unit": {"r²SCAN+rVV10": -0.2, "r²SCAN": -0.3, "PBEsol": 0.2, "LDA": -0.2, "HSE06": 0.1, "methods_agree_on_the_sign": "too close to tell"}, "the polarisation that reverses by the layered hexagonal structure, in μC/cm²": {"r²SCAN+rVV10": -2.2, "r²SCAN": -2.2, "PBEsol": -2.2, "LDA": -2.4, "methods_agree_on_the_sign": "yes"}}, "r²SCAN+rVV10_structure_at_the_top_by_the_layered_hexagonal_structure": {"cell_A": [[10.334, 0.0, 0.0], [0.0, 11.932, 0.0], [0.0, 0.0, 9.196]], "fractional_positions": {"Zn": "0.9995 0.9884 0.9697; 0.1659 0.2500 0.9697; 0.9797 0.1479 0.2198; 0.1694 0.4426 0.2196; 0.9995 0.9884 0.4697; 0.1659 0.2500 0.4697; 0.9797 0.1479 0.7198; 0.1694 0.4426 0.7196; 0.0203 0.5187 0.9696; 0.1722 0.7547 0.9697; 0.0005 0.6783 0.2197; 0.1697 0.9180 0.2197; 0.0203 0.5187 0.4696; 0.1722 0.7547 0.4697; 0.0005 0.6783 0.7197; 0.1697 0.9180 0.7197; 0.3350 0.0004 0.9697; 0.5015 0.2506 0.9697; 0.3531 0.1572 0.2196; 0.4985 0.4161 0.2197; 0.3350 0.0004 0.4697; 0.5015 0.2506 0.4697; 0.3531 0.1572 0.7197; 0.4985 0.4161 0.7197; 0.3372 0.5053 0.9697; 0.4987 0.7528 0.9697; 0.3357 0.6722 0.2197; 0.5013 0.9139 0.2197; 0.3372 0.5053 0.4697; 0.4987 0.7528 0.4697; 0.3357 0.6722 0.7197; 0.5013 0.9139 0.7197; 0.6643 0.9944 0.9697; 0.8306 0.2241 0.9698; 0.6628 0.1613 0.2197; 0.8341 0.4167 0.2197; 0.6643 0.9944 0.4697; 0.8306 0.2241 0.4698; 0.6628 0.1613 0.7197; 0.8341 0.4167 0.7197; 0.6469 0.5095 0.9697; 0.8303 0.7486 0.9697; 0.6650 0.6662 0.2197; 0.8278 0.9120 0.2197; 0.6469 0.5095 0.4697; 0.8303 0.7486 0.4697; 0.6650 0.6662 0.7197; 0.8278 0.9120 0.7197", "O": "0.9969 0.9862 0.2197; 0.9972 0.1517 0.4698; 0.1734 0.4266 0.4696; 0.9969 0.9862 0.7197; 0.9972 0.1517 0.9698; 0.1734 0.4266 0.9696; 0.0028 0.5149 0.2196; 0.1704 0.7531 0.2197; 0.0031 0.6804 0.4696; 0.1706 0.9183 0.4697; 0.0028 0.5149 0.7196; 0.1704 0.7531 0.7197; 0.0031 0.6804 0.9696; 0.1706 0.9183 0.9697; 0.3372 0.9954 0.2197; 0.5055 0.2516 0.2197; 0.3403 0.1639 0.4696; 0.4945 0.4151 0.4697; 0.3372 0.9954 0.7197; 0.5055 0.2516 0.7197; 0.3403 0.1639 0.9696; 0.4945 0.4151 0.9697; 0.3407 0.5085 0.2197; 0.5016 0.7508 0.2197; 0.3348 0.6702 0.4697; 0.4984 0.9159 0.4697; 0.3407 0.5085 0.7197; 0.5016 0.7508 0.7197; 0.3348 0.6702 0.9697; 0.4984 0.9159 0.9697; 0.6652 0.9964 0.2197; 0.8266 0.2400 0.2198; 0.6594 0.1581 0.4697; 0.6652 0.9964 0.7197; 0.8266 0.2400 0.7198; 0.6594 0.1581 0.9697; 0.6597 0.5028 0.2197; 0.8294 0.7483 0.2197; 0.6628 0.6713 0.4697; 0.8296 0.9135 0.4697; 0.6597 0.5028 0.7197; 0.8294 0.7483 0.7197; 0.6628 0.6713 0.9697; 0.8296 0.9135 0.9697", "S": "0.1630 0.2524 0.2197; 0.1630 0.2524 0.7197; 0.8370 0.4142 0.4697; 0.8370 0.4142 0.9697"}}, "run_times": ["one route's r²SCAN+rVV10 relaxations and elastic bands in our DFT code, with starts and steps from PET-MAD (96 atoms): 698 s on 8 vCPUs (AMD EPYC 9755).", "a search for paths with PET-MAD, and its r²SCAN+rVV10 saddles in our DFT code, 2 runs (96 atoms): 1,426 to 4,015 s each on 16 vCPUs (AMD EPYC 9755, Intel Xeon 6975P-C).", "r²SCAN+rVV10 single points in our DFT code, with a search for lower electronic states and Bader charges (96 atoms): 560 s on 8 vCPUs (AMD EPYC 9755).", "the phases, bands and saddle relaxed again in r²SCAN, in our DFT code, with steps from PET-MAD (96 atoms): 779 s on 8 vCPUs (AMD EPYC 9755).", "r²SCAN single points in our DFT code, with a search for lower electronic states (96 atoms): 163 s on 8 vCPUs (AMD EPYC 9755).", "the phases, bands and saddle relaxed again in PBEsol, in our DFT code, with steps from PET-MAD (96 atoms): 293 s on 8 vCPUs (AMD EPYC 9755).", "PBEsol single points in our DFT code, with a search for lower electronic states (96 atoms): 328 s on 8 vCPUs (AMD EPYC 9755).", "the phases, bands and saddle relaxed again in LDA, in our DFT code, with steps from PET-MAD (96 atoms): 470 s on 8 vCPUs (AMD EPYC 9755).", "LDA single points in our DFT code, with a search for lower electronic states (96 atoms): 184 s on 8 vCPUs (AMD EPYC 9755).", "HSE06 single points in our DFT code, with a search for lower electronic states (96 atoms): 56 s on one H100.", "r²SCAN+rVV10 single points in our DFT code, with a search for lower electronic states and Berry phases (96 atoms): 340 s on 8 vCPUs (AMD EPYC 9755).", "r²SCAN single points in our DFT code, with a search for lower electronic states and Berry phases (96 atoms): 181 s on 8 vCPUs (AMD EPYC 9755).", "PBEsol single points in our DFT code, with a search for lower electronic states and Berry phases (96 atoms): 244 s on 8 vCPUs (AMD EPYC 9755).", "LDA single points in our DFT code, with a search for lower electronic states and Berry phases (96 atoms): 208 s on 8 vCPUs (AMD EPYC 9755)."]}